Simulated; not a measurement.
{"formula": "BaLaRuIn2", "space_group": "P4/mmm", "property": "electric field gradients and quadrupole couplings", "method": {"name": "r²SCAN", "program": "dft", "known_error": "In our tests on 74 crystals, 83 quadrupole couplings of various elements lay typically 10% from the measured ones, and within 25% four times in five, though small ones can be far off."}, "notes": ["The gradients are for atoms at rest. Vzz is the tensor's principal value of largest size. A coupling is the size of eQVzz/h, for the isotope's tabulated quadrupole moment Q (Stone, IAEA, INDC(NDS)-0833, 2021).", "Spin–orbit coupling is left out, which can move the gradients at and beside In. In our tests it moved some heavy elements' by next to nothing, and Bi's in Bi₂Se₃ by over half."], "caution": "Some of these results are doubtful; see the notes after them.", "structure": {"cell": {"a": 5.409, "c": 5.171}, "sites": [["Ba", "1a", 0, 0, 0], ["La", "1c", 0.5, 0.5, 0], ["Ru", "1d", 0.5, 0.5, 0.5], ["In", "2e", 0, 0.5, 0.5]], "relaxed_in": "r²SCAN", "starting_structure": "a calculated one from the Alexandria database"}, "values": {"sites": {"Ba": {"Vzz_1e21_V_per_m2": -0.69, "asymmetry": 0.0, "isotope": "137Ba", "quadrupole_coupling_size_MHz": 3.93, "highest_NQR_line_MHz": 1.96}, "La": {"Vzz_1e21_V_per_m2": null}, "Ru": {"Vzz_1e21_V_per_m2": 12.0, "asymmetry": 0.0, "isotope": "101Ru", "quadrupole_coupling_size_MHz": 134, "highest_NQR_line_MHz": 40.2}, "In": {"Vzz_1e21_V_per_m2": -27.0, "asymmetry": 0.73, "Vzz_axis": "at right angles to c (towards a neighbouring Ru)", "isotope": "115In", "quadrupole_coupling_size_MHz": 504, "highest_NQR_line_MHz": 80.2}}}, "ground_state": {"method": "r²SCAN", "program": "dft", "energy_above_hull_meV_per_atom": 79, "magnetic_order": "none"}, "notes_on_the_results": {"notes": ["In 10²¹ V/m², Vzz comes out as +0.71 (asymmetry 0.00) at La. That isn't given as a value, since it changes much with the k-points.", "By Löwdin's projections, In's p orbital along the axis of Vzz holds 0.86 electrons, and the two across it 0.62 each on average. These counts move charge from anions to cations, so they compare only between sites with like neighbours, and to about 0.03 electron. In our tests such counts followed large changes of a gradient, but not always those of about 10%.", "At Ba and Ru, a coarser mesh of k-points may change the gradient by up to a quarter, or by 0.04 × 10²¹ V/m² where it is small."]}, "run_times": {"this_property": ["r²SCAN single point with electric field gradients, 2 runs (5 atoms): 21 s (1,200 k-points) and 32 s (2,560 k-points) on 4 vCPUs (AMD EPYC).", "r²SCAN single point (5 atoms, 588 k-points): 17 s on 4 vCPUs (AMD EPYC).", "Together these used 4.7 vCPU-minutes."]}}